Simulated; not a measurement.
{"formula": "Cs3UCl6", "space_group": "P2_1/c", "property": "band gap", "method": {"name": "HSE06, without phonons or spin–orbit coupling", "program": "dft", "known_error": "We have no test on such magnets, and in our tests on four magnetic dioxides of actinides HSE06 missed the measured gap by 0.3 eV on average."}, "notes": ["Spin–orbit coupling, which is left out, splits a partly filled f shell, and may change this gap markedly.", "The remaining notes are on the crystal's structure and ground state.", "The ground state's moments on uranium are the spins alone, without the orbital moments that spin–orbit coupling brings. The real moments on uranium, and their order, may be quite different, or they may vanish.", "r²SCAN+U can choose the wrong magnetic order, or give one to a crystal that really has none."], "caution": "The crystal's structure or ground state is in some doubt; see the notes after the results.", "structure": {"cell": {"a": 8.092, "b": 8.671, "c": 13.822, "beta": 123.63}, "sites": [["Cs", "2a", 0, 0, 0], ["Cs", "4e", 0.2161, 0.0687, 0.7433], ["U", "2d", 0.5, 0, 0.5], ["Cl", "4e", 0.175, 0.1729, 0.453], ["Cl", "4e", 0.2623, 0.7366, 0.4266], ["Cl", "4e", 0.3973, 0.0571, 0.276]], "relaxed_in": "r²SCAN+U (U = 1 eV on uranium)", "starting_structure": "a calculated one from the Alexandria database"}, "values": {"band_gap_eV": 2.94, "gap_type": "direct", "valence_top_at": "Γ", "conduction_bottom_at": "Γ", "least_direct_gap_eV": 2.94, "band_gap_with_spin_orbit_eV": null, "sizes_of_the_largest_moments_within_atomic_spheres_μB": {"U": 2.72}}, "ground_state": {"method": "r²SCAN+U", "program": "dft", "energy_above_hull_meV_per_atom": 16, "band_gap_eV": 2.48, "band_gap_with_spin_orbit_eV": 2.22, "magnetic_order": "ferromagnetic", "kind_of_order_is_decided_in_this_method": false}, "notes_on_the_results": {"notes": ["Both edges belong to the majority spin.", "HSE06 with spin–orbit coupling isn't set up here for magnets. The change that the coupling makes in r²SCAN+U would leave a gap of 2.68 eV, but what it does to this partly filled shell there needn't hold in HSE06.", "The remaining notes are on the crystal's structure and ground state.", "The crystal lies 16 meV per atom above another structure of this formula, one built by analogy with a form of Cs₃PrCl₆, in space group C2/c.", "The magnetic order is undecided, since the lowest states are too close to rank with confidence. The spins lie 8.1 Å or more apart and hardly couple, so they would be paramagnetic at all but the lowest temperatures."]}, "run_times": {"this_property": ["HSE06 single point with band energies, 2 runs (20 atoms, 12 k-points, bands at 7 k-points, spin-polarised): 10 to 15 min each on 32 vCPUs (Intel Xeon).", "PBEsol+U single point, 2 runs (20 atoms, 4 k-points, spin-polarised): 34 s to 6.8 min each on 4 vCPUs (Intel Xeon).", "PBEsol+U search for the lowest filling of the orbitals (20 atoms, 4 k-points, spin-polarised, light settings): 6.4 min on 4 vCPUs (Intel Xeon).", "Together these used 14 vCPU-hours."]}}